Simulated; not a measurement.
{"formula": "BiNbO4", "space_group": "Pnna", "property": "the electronic and static permittivities, Born charges and optical vibrations at Γ", "method": {"name": "the dielectric response, starting from the crystal as relaxed in PBE+D3", "program": "our DFT code", "run_in": "PBE+D3", "as_run": ["Our DFT code calculated the response to a field and the vibrations at Γ by perturbation theory in PBE+D3, for the relaxed crystal."], "by_quantity": ["birefringence: PBE+D3, of the electrons alone, at long wavelengths; in size", "refractive index: PBE+D3, of the electrons alone, at long wavelengths"], "in_general": "Perturbation theory gives the electronic permittivity and, except in most magnets, the Born charges. Where it can't take the ground state's functional, another stands in. Harmonic vibrations give the ions' part. Against measurements, r²SCAN's electronic permittivity was typically 5% off (HSE06's 2%), at worst 31% high or 66% low, and the top frequency 3%. Across 120 crystals, r²SCAN's static permittivity was typically 4% off below 20, and 21% above. Our DFT code gives the electrons' response and force constants. A repeat uses VASP. Our own scripts take slopes where runs give only forces or Berry phases, impose symmetry and sum rules, find the modes, and apply Gonze and Lee's formulas."}, "notes": ["Our DFT code calculated the response to a field and the vibrations at Γ by perturbation theory in PBE+D3, for the relaxed crystal."], "caution": "Some of these results are doubtful; see the notes after them.", "structure": {"cell": {"a": 5.736, "b": 11.675, "c": 5.02}, "sites": [["Bi", "4c", 0.25, 0, 0.2235], ["Nb", "4d", 0.6546, 0.25, 0.25], ["O", "8e", 0.0818, 0.0992, 0.9149], ["O", "8e", 0.1403, 0.692, 0.0033]], "relaxed_in": "PBE+D3", "starting_structure": "a measured one from the Crystallography Open Database"}, "values": {"electronic_permittivity": 6.1, "static_permittivity": null, "refractive_index": 2.47, "birefringence": 0.133, "lowest_optical_vibration_at_Γ_in_cm⁻¹": 18, "highest_vibration_at_Γ_without_the_longitudinal_shift_in_cm⁻¹": 855, "highest_vibration_at_Γ_with_the_longitudinal_shift_in_cm⁻¹": 855}, "notes_on_the_results": {"notes": ["Electronic permittivity ε∞, with the ions held: 5.81 along a, 6.47 along b and 6.02 along c, with a mean of 6.10. Well below the gap and above the vibrations, the mean gives a refractive index of 2.470, and the birefringence is 0.133.", "Born charges in e, as means over directions: Bi +4.56 (principal values +4.06, +4.23 and +5.38), Nb +7.19, O1 −2.91 (principal values −4.88, −2.84 and −1.02), O2 −2.96 (principal values −5.47, −2.19 and −1.22).", "The static permittivity is too unsure to count as a result. A polar vibration, at 18 cm⁻¹, is too near zero to tell whether the crystal would distort, since for such a vibration a real frequency under 20 cm⁻¹ can't be told from an imaginary one. As calculated, the static permittivity would be 22.8 along a, 152 along b and 29.8 along c, with a mean of 68.4. The polar vibrations' mean frequency, weighted by what each adds and taken over inverse squares, is only roughly 29 cm⁻¹.", "Optical vibrations at Γ, without the longitudinal shift, run from 18 to 855 cm⁻¹, and number 69. The lowest one's kinetic energy is 65% Bi and 34% O, and the highest one's 97% O. With the field that a long polar wave brings, the polar vibrations reach 766 cm⁻¹ at most, so the highest frequency is still the 855 of one that isn't polar."], "on_the_method": {"caveats": ["The static permittivity is too unsure to count as a result. A polar vibration, at 18 cm⁻¹, is too near zero to tell whether the crystal would distort, since for such a vibration a real frequency under 20 cm⁻¹ can't be told from an imaginary one."]}}, "run_times": {"this_calculation": ["Our DFT code, PBE+D3 DFPT Γ-point phonons, permittivity and Born charges with their ground state (24 atoms, 24 k-points, 8×8×8 k-mesh for the field's response in a reduced basis): 4.5 min on 16 vCPUs (AMD EPYC)."]}}